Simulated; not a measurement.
{"material": "P4mm BaTiO₃(100), distorted by relaxation, on Fm-3m Pt(100)", "what": "A dielectric film's permittivity, and the inverse capacitance of its ideal interface, calculated in r²SCAN+rVV10", "check_against_measurements": "The interface capacitance from this method failed its check against measurements, so it is only an ideal, abrupt interface's and shouldn't be taken for a real device's. On six measured capacitors it did worse than guessing, being about 60 m²/F too low for two of amorphous Al₂O₃, for which sapphire stood in, and from 7 too low to 9 too high for the others. The permittivities were far better than guessing, but also missed the bars that were set beforehand: the static one through a few crystals with soft modes, and the electronic one narrowly.", "cell": {"method": "Both lattices are from r²SCAN+rVV10 in VASP, and the electrode is strained to fit the film. This is the pair's smallest fit, whose faces needn't be those that would grow. The learned potential PET-MAD, with D3's dispersion, relaxed 32 placings and chose the endings and how the two lie. r²SCAN+rVV10 in our DFT code then relaxed the stack to 0.01 eV/Å, within any symmetry that it nearly had, and with the electrode's last 3 Å held where that potential left it. The DFT runs have no spin. It wasn't searched for unstable modes, and nothing tests whether the two would react.", "film": {"bulk_lattice_lengths_A": [3.976, 3.976, 4.038], "atoms": 30, "thickness_between_outer_atoms_A": 21.8, "plane_at_the_interface_before_relaxing": "1 Ti and 2 O"}, "electrode": {"bulk_lattice_lengths_A": [3.935, 3.935, 3.935], "atoms": 10, "thickness_between_outer_atoms_A": 7.6, "plane_at_the_interface_before_relaxing": "2 Pt", "strain_in_the_plane": "+2.6% and +1.0%"}, "shortest_distance_across": "2.11 Å, from the electrode's Pt to the film's O"}, "warnings": ["Some of these results are doubtful; see the notes after them."], "with_frozen_ions": {"method": "r²SCAN+rVV10, with electrons and then holes drawn in by a charged sheet over the film. The ions are frozen.", "program": "our DFT code", "no_value": "The gate changed the filling of the film's own levels by more than our limit, which is 2% of the added carriers, with both electrons and holes. That says nothing of a real stack's leakage, since this functional's gaps are too narrow and the levels may belong to the film's cut faces."}, "bulk_crystal": {"method": "The dielectric response of the film's bulk crystal in r²SCAN+rVV10, along the film's normal, at 0 K and in a fixed cell", "program": "our DFT code", "known_error": "Against measurements, the electronic value was 5% too high on average (41 crystals). The static one was a median of 5% off (43), but up to 60% too high where a mode is soft, and over three times too high in rutile.", "why_null": "The crystal has an unstable mode at 0 K, and so no static permittivity.", "pressure_at_this_lattice_GPa": 0.0, "static_permittivity": null, "electronic_permittivity": 5.81}, "structure": {"about": "As relaxed above. The first 30 atoms are the film's.", "cell_in_the_plane_A": [[3.976, 0.0], [0.0, 4.038]], "symbols": "Ba O Ti O O Ba O Ti O O Ba O Ti O O Ba O Ti O O Ba O Ti O O Ba O Ti O O Pt Pt Pt Pt Pt Pt Pt Pt Pt Pt", "positions_A": "0.02 -0.03 37.41; 2.00 1.95 37.46; 2.01 2.01 35.58; 2.00 3.95 35.55; 3.99 1.96 35.54; 0.02 -0.03 33.51; 1.99 1.94 33.51; 2.05 2.06 31.56; 1.99 3.91 31.54; -0.01 1.94 31.54; 0.01 -0.02 29.55; 2.00 1.93 29.54; 1.95 2.06 27.58; 2.01 3.91 27.56; 0.05 1.93 27.56; -0.01 -0.03 25.58; 2.02 1.93 25.57; 1.94 2.05 23.61; 2.01 3.90 23.59; 0.05 1.93 23.58; 0.00 -0.03 21.61; 2.02 1.93 21.59; 1.95 2.05 19.64; 2.02 3.90 19.61; 0.05 1.92 19.61; 3.99 3.99 17.63; 2.01 1.93 17.62; 2.00 2.00 15.67; 2.01 3.92 15.71; 0.02 1.92 15.71; 0.02 1.96 6.00; 0.02 3.98 7.86; 0.02 1.95 9.73; 0.01 3.99 11.62; 3.98 2.11 13.61; 2.00 3.98 6.00; 2.00 1.96 7.86; 2.00 3.97 9.73; 2.00 1.97 11.63; 2.00 0.10 13.61"}, "notes_on_the_results": {"warnings": ["In the film's middle, bonds have changed by 0.04 Å rms and the spacing by −0.0%. So it is no longer quite the named crystal."]}, "run_times": ["structure search with the learned potential PET-MAD and D3 (40 atoms): 119 s on 16 vCPUs (AMD EPYC).", "r²SCAN+rVV10 relaxation of the stack in our DFT code (40 atoms): 419 s on 16 vCPUs (AMD EPYC).", "r²SCAN+rVV10 gating of the stack with frozen ions in our DFT code, 2 runs (40 atoms): 297 to 385 s each on 16 vCPUs (AMD EPYC).", "r²SCAN+rVV10 dielectric response of the bulk crystal in our DFT code (5 atoms): 34 s on 16 vCPUs (AMD EPYC)."]}